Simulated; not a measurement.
{"property": "capture of carriers at a defect's level", "host": "β-Ga₂O₃", "formula": "Ga2O3", "space_group": "C2/m", "defect": "Ca on a site of Ga next to Zn on a site of Ga", "symbol": "Ca_Ga–Zn_Ga", "level": "(0/-1)", "lies_on": "site 1 of Ga's 2 kinds (4 O at a mean 1.84 Å in the crystal) and site 2 of Ga's 2 kinds (6 O at a mean 2.00 Å in the crystal)", "series": ["Capture at the levels of Ca_Ga–Zn_Ga in β-Ga₂O₃", "Capture at the (0/-1) level of Ca_Ga in β-Ga₂O₃, alone and with a neighbouring defect", "Capture at the (0/-1) level of Zn_Ga in β-Ga₂O₃, alone and with a neighbouring defect"], "method": "Every value is calculated by DFT, and not measured, in our plane-wave PAW DFT code. Each is under its method's name: the screened hybrid HSE06; DD-r²SCAN, which is r²SCAN with a share of 1/ε∞ = 0.265 of unscreened exact exchange; the middle-range hybrid HISS; or plain r²SCAN, whose gap is too narrow. The cell has 170 sites, on r²SCAN's lattice, with one mean-value k-point and smooth cutoffs centred on 510 eV (HSE06 and HISS) and 540 eV (DD-r²SCAN and r²SCAN). Each charge's start came from a search of many sites, shapes and spins in r²SCAN and HSE06, on an earlier build. HSE06 relaxed those starts. To find two states that a downhill path joins, one charge's structure is then given the other charge and relaxed. Each method relaxed both states at those spins, and followed each along the line through the minima, with closed shells kept unpolarised. Lower electronic states were searched for at both minima's structures, and not at the other points. The points take a looser SCF tolerance than the default, which moved a test's energy by under 0.2 meV. Where the carrier leaves its orbital on the defect, the difference of the two curves is extended as a straight line. Levels have Kumagai and Oba's correction (Phys. Rev. B 89, 195205), and count from that method's own band edges. The ions beyond the cell are added, as a second vibration that a point charge displaces, to the relaxation energies, Huang–Rhys factors, light, barriers and cross-sections. Cross-sections follow Alkauskas, Yan and Van de Walle (Phys. Rev. B 90, 075202), on each method's anharmonic curves. All take HSE06's electron–phonon coupling with the bands within 26 meV of the edge, uncorrected for the cell's charge, and a point charge's Sommerfeld factor at HSE06's harmonic mean mass. That analysis is by our own code. There is no spin–orbit coupling, dispersion term, vibrational entropy or narrowing of the gap by vibrations.", "lab_check": {"result": "This kind missed most of the marks that were set before it was compared with measurements. Only its levels passed. The figures are HSE06's, mostly for Si, Ge and GaN, and no gate oxide or silicon nitride was checked.", "levels": "Passed in HSE06 and DD-r²SCAN, and missed in the other two. 55 of 57 were found, and missed by 0.13 eV on average (10% of the gap), and by up to 0.67. DD-r²SCAN's missed by 0.13, HISS's by 0.18 and r²SCAN's by 0.28. Differences within a host missed by 0.14 eV, which is 90% of their mean size, though those over 0.2 eV had the right sign in 93% of pairs. The only three in oxides (Ga₂O₃ and ZnO) were all about 0.4 eV too shallow (34 to 71% of their depth). HSE06's gaps of GaN and AlN are 8% too narrow, and the other hybrids' 5 to 16% too wide. Oxides' gaps may be further off.", "relaxation_energies": "Missed. 20 were too large by 0.17 eV on average (53% of the measured mean), as an offset and not a factor, and the other hybrids' were larger still. In GaN about 0.07 eV of that comes from how the measured ones are defined. Changes within a host were good to 28%, and those over 0.1 eV had the right sign in 96% of pairs. Ten phonon energies were 37% too low, largely as they leave out the ions beyond the cell.", "light": "Missed. All 16 energies were too low, by 0.45 eV on average (17%; DD-r²SCAN's missed by 12% and HISS's by 11%) and by up to 1.3 in ZnO, though changes over 0.2 eV within a host all had the right sign. Ten widths in GaN were within 11% on average, but their order was unreliable.", "cross_sections": "Missed badly. 30 of 44 got a value. The 16 that release under three times their relaxation energy were off by a median factor of 10, and by up to 10⁵. The other 14 were off by a median factor of about 6,000, and by up to 10¹⁰ or more, nearly all too low, as were all 7 at attractive centres.", "barriers": "Missed. The cross-sections' own had a value for only 11, which missed by 0.02 eV on average, or as much as their size. Of the 16 classical barriers on the curves, 8 were under 0.1 eV, and the rest were 0.12 to 2.3 eV. So a high barrier or a small cross-section here doesn't show that the real capture is slow."}, "known_error": "A random sample, of 69 levels of 25 defects, was repeated in HSE06 in a cell about twice as large, at one k-point. In gaps over 2 eV the levels moved by 0.3% of the gap on average, the relaxation energies by 1.5% of their mean and the barriers by 5% of theirs. In narrower gaps those were 1.3%, 7% and 27%, the last mostly in a few cases. Cross-sections typically moved under twofold, but at worst by over 10⁵ (in Ge). By the later, fuller set of those repeats, about one in nine distances between the minima, and one in seven Huang–Rhys factors, moved by 10% or more. Searching 26 crossings in all coordinates changed their barriers by about 20% of their mean, and lowered 5 by over 0.1 eV. In a small cell, VASP's HSE06 repeated 172 sums of the two relaxation energies to 0.3% of their mean in the wider gaps, and to 0.5% in the narrower. In one more it ended in another electronic state, and was 55% higher. A barrier that rests on an extended curve is rough. Searching 61 defects again, with three times the random moves, found a lower state at 7 of their 183 stable charges (4%).", "definitions": "Q is the mass-weighted distance along the straight line from the higher charge's minimum (x = 0) to the lower's (x = 1). A charge's relaxation energy is its energy at the other's structure above its own minimum. Its phonon energy is from the cell's curvature along Q about that minimum, and its Huang–Rhys factor counts the phonons in its relaxation. A barrier on the curves is the least classical energy at which the two states meet, with the carrier at its band's edge. Tunnelling or a crossing off the line can make a real activation energy far lower, and a repulsive centre's field adds to it. Marcus's is (released − λ)²/4λ, for the mean relaxation energy λ, where the two are within twofold. A capture is inverted if it releases more than the final charge's relaxation energy. Light's energies are vertical ones, between the level and that band's edge. They're given where they lie in the gap and both charges keep the carrier on the defect, and don't show that it glows. A width is at half height, for a Gaussian. It takes one vibration along the line for all those in the cell, and so is narrower than they would give wherever soft and stiff ones both take part. A cross-section is for direct capture by many phonons alone, into one final structure, and is the coefficient over √(3kT/m), with the density-of-states mass. It leaves out capture through excited or hydrogen-like states, other vibrations, Auger capture and light, so a real one can be far larger. The carrier is taken to be in its band, though many oxides trap holes by themselves. A host's atom between the sites, with an empty site beside it, has sometimes just swung aside by about 1 Å, with its bonds whole. A small v is a vacancy.", "notes_with_values_in_HSE06_unless_they_name_another_method": ["In this host HSE06 traps a hole with no defect, about 0.24 eV from its band's edge. So a defect binds one only by as much as its level is deeper than that.", "Some of these results are doubtful; see the notes after them."], "band_gap_eV": {"HSE06": 4.21, "DD-r²SCAN": 5.54, "HISS": 5.39, "r²SCAN": 3.02}, "level_above_valence_band_eV": {"HSE06": 0.98, "DD-r²SCAN": 1.75, "HISS": 1.55, "r²SCAN": 0.32}, "distance_between_the_minima_u½Å": {"HSE06": 2.6, "DD-r²SCAN": 2.93, "HISS": 3.04, "r²SCAN": 1.87}, "longest_move_of_an_atom_Å": {"HSE06": 0.24, "DD-r²SCAN": 0.2, "HISS": 0.21, "r²SCAN": 0.17}, "part_of_each_relaxation_energy_from_ions_beyond_the_cell_eV": 0.3, "states": [{"charge": 0, "net_spin_μB": 2, "structure_in_HSE06": "One Ca lies on a 6-fold site of Ga, with 6 O at 2.18 to 2.31 Å. One Zn lies 0.31 Å from a 4-fold site of Ga, with 4 O at 1.84 to 2.03 Å. Those two atoms are 3.64 Å apart.", "relaxation_is_a_rough_one_from_an_extended_curve_in": "r²SCAN", "relaxation_energy_eV": {"HSE06": 0.94, "DD-r²SCAN": 1.21, "HISS": 1.3, "r²SCAN": 0.55}, "phonon_energy_meV": {"HSE06": 31, "DD-r²SCAN": 30, "HISS": 30, "r²SCAN": 25}, "Huang_Rhys_factor": {"HSE06": 24.0, "DD-r²SCAN": 34.0, "HISS": 37.0, "r²SCAN": 14.0}}, {"charge": -1, "net_spin_μB": 1, "structure_in_HSE06": "One Ca lies on a 6-fold site of Ga, with 6 O at 2.18 to 2.32 Å. One Zn lies on a 4-fold site of Ga, with 4 O at 1.88 to 1.97 Å. Those two atoms are 3.56 Å apart.", "relaxation_energy_eV": {"HSE06": 1.35, "DD-r²SCAN": 1.47, "HISS": 1.54, "r²SCAN": 0.81}, "phonon_energy_meV": {"HSE06": 37, "DD-r²SCAN": 36, "HISS": 36, "r²SCAN": 37}, "Huang_Rhys_factor": {"HSE06": 32.0, "DD-r²SCAN": 36.0, "HISS": 38.0, "r²SCAN": 17.0}}], "electron_capture": {"reaction": "Ca_Ga–Zn_Ga(0) + e⁻ → Ca_Ga–Zn_Ga(-1)", "centre": "neutral", "energy_released_eV": {"HSE06": 3.23, "DD-r²SCAN": 3.8, "HISS": 3.84, "r²SCAN": 2.7}, "barrier_rests_on_an_extended_curve_in": "HSE06, DD-r²SCAN, HISS and r²SCAN", "Marcus's_barrier_eV": {"HSE06": 0.94, "DD-r²SCAN": 1.12, "HISS": 1.04, "r²SCAN": 1.49}, "emitted_light_eV": {"HSE06": 1.88, "DD-r²SCAN": 2.32, "HISS": 2.31, "r²SCAN": 1.89}, "its_width_at_0_K_eV": {"HSE06": 0.59, "DD-r²SCAN": 0.59, "HISS": 0.6, "r²SCAN": 0.49}, "absorbed_light_that_frees_the_carrier_eV": {"HSE06": 4.17, "DD-r²SCAN": 5.0, "HISS": 5.14}, "doubts_on_the_cross_section": "The coupling along the line is very weak, as it is where symmetry forbids it, so other vibrations, or a band just past the edge, may carry the capture.", "direct_multiphonon_cross_section_at_300_K_cm²": {"HSE06": 2.1e-24, "DD-r²SCAN": "under 1e-24", "HISS": "under 1e-24", "r²SCAN": "under 1e-24"}, "in_HSE06": {"coupling_eV_per_u½Å": 0.0008, "coupling_taken_at": "Ca_Ga–Zn_Ga(-1)", "Sommerfeld_factor_at_300_K": 1.0, "coefficient_at_300_K_cm³_per_s": 4.6e-17, "cross_section_cm²": {"150 K": "under 1e-24", "450 K": 3.1e-23}, "its_activation_energy_near_300_K_eV": 0.16}}, "hole_capture": {"reaction": "Ca_Ga–Zn_Ga(-1) + h⁺ → Ca_Ga–Zn_Ga(0)", "centre": "attractive", "energy_released_eV": {"HSE06": 0.98, "DD-r²SCAN": 1.75, "HISS": 1.55, "r²SCAN": 0.32}, "barrier_rests_on_an_extended_curve_in": "DD-r²SCAN, HISS and r²SCAN", "barrier_on_the_curves_eV": {"HSE06": 0.0, "DD-r²SCAN": 0.09, "HISS": 0.02, "r²SCAN": 0.03}, "Marcus's_barrier_eV": {"HSE06": 0.01, "DD-r²SCAN": 0.03, "HISS": 0.0, "r²SCAN": 0.05}, "emitted_light_eV": {"DD-r²SCAN": 0.54, "HISS": 0.25}, "absorbed_light_that_frees_the_carrier_eV": {"HSE06": 2.33, "DD-r²SCAN": 3.22, "HISS": 3.09, "r²SCAN": 1.13}, "doubts_on_the_cross_section": "A value over 1.1e-14 cm² passes what s-wave scattering allows at 300 K, so it only shows that the capture is very fast.", "direct_multiphonon_cross_section_at_300_K_cm²": {"HSE06": 5.1e-13, "DD-r²SCAN": 6.8e-14, "HISS": 3.7e-13, "r²SCAN": 1.2e-13}, "its_range_among_the_hybrids_in_decades": 0.9, "in_HSE06": {"coupling_eV_per_u½Å": 0.022, "coupling_taken_at": "Ca_Ga–Zn_Ga(0)", "Sommerfeld_factor_at_300_K": 28.0, "coefficient_at_300_K_cm³_per_s": 3.1e-06, "cross_section_cm²": {"150 K": 1.1e-12, "450 K": 3.1e-13}, "its_activation_energy_near_300_K_eV": -0.03}}, "agreement_between_methods": {"the_level_lies": {"in the gap's lower half": "HSE06, DD-r²SCAN, HISS and r²SCAN"}, "the_lower_barrier_on_the_curves_is": {"the hole's": "HSE06, DD-r²SCAN, HISS and r²SCAN"}, "the_electron's_capture_is": {"inverted": "HSE06, DD-r²SCAN, HISS and r²SCAN"}, "the_hole's_capture_is": {"inverted": "HSE06, DD-r²SCAN and HISS", "not inverted": "r²SCAN"}, "range_of_λ_among_the_hybrids_as_percent_of_its_mean": 21}, "atoms_in_HSE06": {"orbital_that_takes_the_carrier": "By Löwdin's projections at x = 0.5 and one k-point, which can make like atoms differ, it has 63% on O4 (mostly p) and 15% on O10 (mostly p), and 3% on the half of the atoms that is furthest from the defect.", "bonds_and_near_distances_that_change_most_Å_from_0_to_-1": ["O4–O10 2.45 → 2.83", "Ga2–O4 2.083 → 1.898", "O4–Zn1 2.026 → 1.919", "O4–Ga1 1.909 → 1.804", "Ga2–O11 1.962 → 2.048", "Ga3–O10 1.994 → 1.936", "Ga2–O12 2.046 → 2.092"], "columns": "atom | place at x = 0, in Å from the defect's middle | move to x = 1, in Å | moments at x = 0 and 1, in μB | Bader charges likewise", "nearest_atoms": ["Ca1 | 1.62 0.79 0.29 | 0.00 -0.01 0.00 | 0.01 0.01 | 1.58 1.58", "Zn1 | -1.62 -0.79 -0.29 | 0.12 -0.07 0.03 | 0.03 0.02 | 1.36 1.35", "O1 | -1.80 -0.74 -2.12 | -0.02 0.01 0.01 | 0.03 0.02 | -1.31 -1.32", "O2 | -2.79 -0.73 1.19 | 0.03 0.00 -0.01 | 0.00 0.00 | -1.33 -1.33", "O3 | -0.61 0.84 0.12 | 0.01 0.01 -0.02 | 0.75 0.76 | -0.84 -0.83", "O4 | -0.36 -2.30 0.21 | 0.08 -0.02 -0.13 | 0.71 0.00 | -0.85 -1.34", "O5 | 1.99 -1.02 -0.87 | 0.09 0.02 -0.01 | 0.02 0.00 | -1.36 -1.37", "O6 | 2.04 2.58 -0.89 | 0.00 0.00 0.00 | 0.00 0.00 | -1.37 -1.37", "O7 | 3.65 0.78 1.20 | 0.00 0.01 0.00 | 0.00 0.00 | -1.37 -1.37", "O8 | 1.45 2.48 1.85 | 0.00 0.00 0.00 | 0.00 0.00 | -1.36 -1.36", "O9 | 1.49 -0.91 1.86 | -0.03 0.01 0.01 | 0.00 0.00 | -1.36 -1.36", "Ga1 | -1.39 -3.86 -0.23 | 0.09 0.07 0.01 | 0.01 0.00 | 1.97 1.97", "Ga2 | 1.71 -2.32 0.44 | -0.12 0.01 -0.05 | 0.00 0.00 | 2.05 2.05", "O10 | -0.89 -2.26 2.60 | -0.05 0.01 0.23 | 0.17 0.00 | -1.24 -1.34", "Ga3 | -2.88 -2.22 2.49 | 0.03 0.00 0.00 | 0.00 0.00 | 2.05 2.05", "O11 | 3.55 -2.31 1.10 | -0.05 0.00 0.01 | 0.00 0.00 | -1.35 -1.35", "O12 | 1.45 -3.81 1.81 | -0.02 -0.01 0.01 | 0.00 0.00 | -1.35 -1.35"]}, "curves_in_HSE06": {"columns": "x | Q in u½Å | the cell's energy in eV above its own minimum, of Ca_Ga–Zn_Ga(0) | of Ca_Ga–Zn_Ga(-1). Brackets mark a point that the curve leaves out, as one charge's electrons are changing their state there or before it, and a dash one that wasn't obtained.", "points": ["-1.65 | -4.31 | 2.631 | –", "-1.25 | -3.25 | 1.422 | –", "-0.84 | -2.19 | 0.616 | –", "-0.43 | -1.11 | 0.153 | (1.581)", "0.00 | 0.00 | 0.000 | 1.052", "0.25 | 0.65 | 0.049 | 0.597", "0.50 | 1.30 | 0.188 | 0.268", "0.75 | 1.95 | 0.401 | 0.068", "1.00 | 2.60 | 0.648 | 0.000", "1.36 | 3.55 | (0.905) | 0.146", "1.73 | 4.51 | – | 0.610", "2.09 | 5.45 | – | 1.414", "2.46 | 6.42 | – | 2.618"]}, "host_crystal": {"primitive_cell_Å": ["0.0000 3.0398 0.0000", "-1.3888 0.0000 5.6410", "6.1283 -1.5199 0.0022"], "supercell_matrix": [[-2, -2, -1], [-4, 1, 0], [1, -1, -2]], "nearest_image_Å": 12.6, "means_over_directions_in_r²SCAN": {"optical_permittivity": 3.78, "static_permittivity": 11.0, "mean_longitudinal_optical_phonon_meV": 80}, "masses_of_one_band_and_valley_in_HSE06": {"electron": {"density_of_states": 0.27, "harmonic_mean": 0.27}, "hole": {"density_of_states": 3.7, "harmonic_mean": 3.6}}}, "notes_on_the_results": {"notes_with_values_in_HSE06_unless_they_name_another_method": ["This Ca_Ga–Zn_Ga(0) lies 0.02 eV above the lowest that was found at that charge. The level between the two charges' lowest states is at 1.00 eV from the valence band's edge.", "The search for starts, in HSE06 or r²SCAN, met a state a little under its own lowest Ca_Ga–Zn_Ga(0), at this charge or another, in which the host had rearranged further or another defect had formed. That state wasn't taken as a start."]}, "run_times": ["HSE06 relaxation and search for lower electronic states in our DFT code, 3 runs (170 atoms): 31 to 35 s each on one H100.", "HSE06 in our DFT code: both charges' relaxations, the points of both curves, and the searches for lower electronic states (170 atoms): 250 s on one H100.", "HSE06 relaxation of the perfect supercell, and band edges in the primitive cell, in our DFT code (170 atoms): 19 s on one H200.", "HSE06 electron–phonon couplings with the band edges in our DFT code (170 atoms): 200 s on one H100.", "DD-r²SCAN in our DFT code: both charges' relaxations, the points of both curves, and the searches for lower electronic states (170 atoms): 330 s on one H100.", "DD-r²SCAN relaxation of the perfect supercell, and band edges in the primitive cell, in our DFT code (170 atoms): 17 s on one H200.", "HISS in our DFT code: both charges' relaxations, the points of both curves, and the searches for lower electronic states (170 atoms): 309 s on one H100.", "HISS relaxation of the perfect supercell, and band edges in the primitive cell, in our DFT code (170 atoms): 51 s on one H200.", "r²SCAN in our DFT code: both charges' relaxations, the points of both curves, and the searches for lower electronic states (170 atoms): 1,454 s on 32 vCPUs (AMD EPYC 9755).", "r²SCAN relaxation of the perfect supercell, and band edges in the primitive cell, in our DFT code (170 atoms): 20 s on 32 vCPUs (AMD EPYC)."]}